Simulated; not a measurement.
{"material": "amorphous SiO₂/largely crystalline HfO₂ with an oxide layer of 75% Ta and 25% Gd", "family": "dipole layers between amorphous silica and largely crystalline hafnia", "design": {"dopant": "Gd", "codopant": "Ta", "share": 75}, "added_cations_1e14_per_cm2": {"Gd": 1.81, "Ta": 5.44}, "method": "Learned potentials made this structure. NEP89 quenched the two films, and PET-MAD relaxed them, and then, with every mass set to 25 u, melted the middle of the stack at 5000 K, held it at 3200 K for 4.5 ps, cooled it to 1400 K in 9 ps and then to 100 K, and relaxed it. r²SCAN in VASP at 420 eV (PAW, Γ point, dipole correction) then relaxed it for up to 12 steps, towards 0.12 eV/Å. Atoms tagged 0 stayed where the potentials put them, and those tagged 2 moved as one body. A threshold shift is the vacuum step of a blank, which is the same stack with a layer of HfO₂, less this stack's. The learned potential is poor for open 4f shells, so it melted Y in place of Gd, and only the DFT relaxation tells the two apart. There Gd is trivalent, with its 4f electrons held in the core, so their levels are left out of the gap. Our DFT code has no PAW file of Eu, Gd or Yb with 4f in the core, so VASP calculated these cells. The undoped ones are our DFT code's.", "check_against_measurements": "This method missed its check: for six elements, differences between mean shifts were 0.32 V off, where 0.25 was allowed and predicting no change gives 0.44. That supports a large change's direction, and not its size. The other quantities are unchecked. Measured with Gd alone, in other stacks: about −0.35 V from a cap of unknown dose, though +0.11 V without the gate's silicon overlayer (Caraveo-Frescas et al., Applied Physics Letters, 2012).", "limits": "There is no silicon channel, gate metal or fixed charge, and the layer was put at the interface by hand. The potentials have no explicit long-range electrostatics. PET-MAD's energies favour large dipoles more than r²SCAN's do, so it probably exaggerates differences between layers. The slab's free faces can set its gap. The melt's height is fixed by an assumed volume for each oxide, which the added thickness mostly repeats.", "note": "This is one small glass. Its step scatters from glass to glass by 0.6 to 1.2 V, depending on the layer, so only the mean of many is a prediction. A state's shares are of its weight inside VASP's PAW spheres, and another division would give other shares.", "zero_of_the_shifts": "The blank only adds HfO₂ to HfO₂, which should shift nothing, yet its vacuum step lies 0.26 ± 0.05 V from that of the stack with no layer, for an unknown cause. So the zero of these shifts is unsure by about that much, and those from the blank were mostly more negative than the measured ones. This layer's mean shift is negative from the blank and positive from the stack with no layer, so the calculation doesn't show which way it moves a threshold.", "threshold_shift_of_all_cells_V": {"mean": -0.2, "standard_error": 0.069, "cells": 125, "mean_from_the_stack_with_no_layer": 0.067}, "r2SCAN": {"vacuum_step_hafnia_less_silica_eV": -1.436, "slab_gap_eV": 3.884, "highest_filled_state_shares": {"O": 0.94, "Si": 0.0, "Hf": 0.06, "Ta": 0.0, "Gd": 0.0}, "lowest_empty_state_shares": {"O": 0.17, "Si": 0.0, "Hf": 0.03, "Ta": 0.75, "Gd": 0.05}, "threshold_shift_V": 0.409, "largest_force_left_eV_per_angstrom": 0.103, "dopants": {"Gd": {"effective_coordination_number": 4.66, "oxygen_bond_angstrom": 2.252, "share_of_its_oxygens_on_Si": 0.27, "share_of_its_oxygens_on_Hf": 0.64}, "Ta": {"effective_coordination_number": 5.07, "oxygen_bond_angstrom": 1.953, "share_of_its_oxygens_on_Si": 0.41, "share_of_its_oxygens_on_Hf": 0.45}}, "Si_O_Si_bridges": 40, "oxygens_on_one_Si": 16, "O_O_bonds": 0}, "structure_from_the_learned_potentials": {"cell_angstrom": [10.5, 10.5, 30.0], "elements": "O Si O Si O O O O O O Si O Si O O O O Si O Si O O O Si O O Si O O O O Si Si Si O O Si O Si O O O O O O O Si Si Si O Si O Si Si O Si O O O O Si O Si Si O O O O O O Si O O Hf O O O O O O O Hf O O Hf O O Hf Hf Hf Hf O O O O O Hf O O O O O Hf O Hf Hf Hf O Hf O Hf Hf O O O Hf O Hf Hf O O O O Hf O O O O O O Hf O O Hf O O Hf O O Hf Hf O O O Ta Ta O Gd O O Ta O O O O O O O O Ta O O O O O Ta Ta O Gd O", "tags": "10001100010110110101101110011001111100011100111000100111100001000000010011211212221112221112221121211221212112211211211221221222211222112112221111111111111111111111111111", "positions_angstrom": [[1.282, 1.008, 10.759], [8.499, 0.38, 6.61], [6.005, 5.307, 8.203], [9.253, 5.872, 7.145], [6.368, 6.983, 14.222], [6.877, 3.806, 10.204], [2.183, 1.842, 8.391], [8.112, 10.235, 8.054], [0.698, 2.908, 6.471], [6.979, 0.404, 10.3], [9.8, 2.844, 7.318], [0.163, 7.184, 10.475], [1.048, 2.038, 9.513], [5.594, 0.103, 7.584], [2.846, 4.223, 12.137], [0.84, 5.124, 17.551], [1.512, 9.627, 8.06], [6.992, 9.26, 10.77], [10.091, 1.973, 8.654], [9.116, 7.188, 10.016], [4.258, 3.934, 9.839], [7.318, 10.379, 5.598], [9.442, 3.039, 14.466], [5.516, 5.72, 13.551], [6.272, 9.045, 12.175], [7.854, 5.862, 6.313], [1.434, 7.113, 6.296], [7.467, 3.923, 16.497], [2.56, 8.356, 10.055], [1.994, 0.681, 6.031], [9.397, 4.352, 7.684], [1.75, 7.109, 10.724], [0.998, 9.083, 16.842], [2.817, 4.303, 10.495], [9.018, 5.552, 14.674], [2.867, 0.399, 13.139], [5.011, 2.874, 6.396], [5.503, 6.865, 6.095], [4.252, 7.87, 6.103], [8.286, 5.988, 10.696], [0.551, 9.85, 12.598], [8.468, 8.556, 10.624], [9.069, 6.907, 8.409], [4.816, 9.271, 5.387], [2.026, 7.064, 12.311], [1.374, 7.571, 17.286], [7.353, 4.867, 11.349], [2.5, 8.381, 8.452], [2.096, 2.129, 6.787], [8.59, 2.023, 6.588], [1.439, 0.694, 12.347], [5.71, 4.23, 5.814], [5.738, 3.947, 9.079], [9.388, 4.409, 13.581], [8.236, 4.131, 12.476], [0.117, 1.961, 14.645], [1.46, 3.497, 10.084], [1.685, 7.072, 7.916], [0.053, 6.23, 6.178], [9.991, 10.393, 6.304], [1.025, 9.971, 6.53], [6.003, 5.517, 12.009], [6.66, 10.376, 8.766], [6.28, 5.552, 6.602], [3.852, 8.416, 7.57], [5.303, 1.534, 5.514], [3.381, 3.003, 6.361], [5.571, 2.79, 7.94], [1.128, 8.597, 5.701], [0.878, 1.949, 13.202], [5.718, 0.02, 5.961], [2.946, 6.941, 5.61], [7.586, 2.011, 19.871], [6.577, 9.028, 20.301], [6.436, 9.294, 22.793], [1.116, 2.463, 15.851], [8.558, 8.621, 19.148], [6.433, 4.047, 22.794], [8.726, 6.567, 16.961], [8.186, 3.721, 24.605], [8.186, 8.972, 24.606], [4.684, 5.161, 23.088], [2.374, 2.469, 18.305], [1.352, 10.228, 20.965], [9.548, 2.703, 20.679], [9.934, 9.295, 22.79], [1.192, 1.279, 24.553], [8.184, 10.41, 23.08], [1.348, 0.981, 19.256], [4.703, 0.877, 18.426], [7.198, 5.842, 15.948], [9.938, 1.32, 22.598], [4.686, 1.279, 24.552], [2.932, 4.048, 22.795], [3.203, 4.822, 18.582], [0.508, 10.028, 18.044], [4.686, 10.409, 23.08], [4.728, 9.68, 20.978], [1.183, 3.719, 24.613], [5.674, 6.228, 17.132], [0.954, 7.893, 20.138], [6.435, 6.571, 22.603], [2.934, 7.825, 24.184], [4.529, 2.191, 20.036], [2.934, 2.572, 24.18], [2.917, 3.624, 20.277], [9.935, 2.574, 24.181], [3.443, 7.265, 19.446], [2.919, 8.88, 20.539], [1.18, 8.972, 24.607], [1.185, 5.16, 23.087], [9.908, 9.332, 20.369], [6.473, 4.295, 19.055], [2.937, 1.325, 22.592], [8.151, 9.983, 21.133], [1.666, 6.31, 19.085], [4.68, 3.719, 24.608], [5.149, 5.876, 18.964], [10.456, 6.421, 16.048], [9.938, 4.044, 22.794], [8.178, 1.282, 24.55], [1.55, 5.125, 20.712], [1.191, 6.532, 24.556], [1.184, 10.411, 23.079], [9.892, 0.806, 19.796], [2.939, 6.575, 22.6], [2.933, 9.299, 22.798], [9.934, 6.571, 22.603], [8.187, 6.531, 24.558], [1.178, 2.531, 20.614], [6.292, 3.285, 20.756], [6.433, 1.322, 22.594], [4.686, 8.969, 24.606], [6.436, 7.823, 24.185], [3.006, 10.243, 19.017], [8.162, 4.106, 21.178], [9.935, 7.827, 24.182], [4.643, 4.697, 20.925], [6.192, 7.2, 19.919], [6.433, 2.574, 24.178], [8.187, 5.161, 23.085], [4.685, 6.528, 24.562], [4.046, 0.792, 16.42], [5.965, 2.139, 17.595], [3.652, 10.336, 14.81], [2.094, 5.493, 13.348], [1.632, 5.136, 15.223], [5.666, 2.624, 15.545], [8.365, 8.982, 13.69], [10.016, 8.758, 16.134], [6.322, 9.035, 14.143], [6.214, 8.873, 9.383], [10.074, 0.464, 14.887], [6.938, 9.052, 15.87], [5.528, 0.428, 14.315], [0.43, 7.443, 14.296], [8.471, 1.383, 17.134], [1.987, 9.685, 15.705], [4.389, 8.677, 14.546], [7.879, 2.86, 18.035], [6.096, 4.522, 14.471], [3.78, 3.622, 16.008], [2.478, 5.818, 10.091], [3.945, 5.902, 13.786], [9.528, 3.416, 18.824], [2.147, 3.787, 16.78], [10.123, 9.154, 14.096], [6.168, 10.049, 18.63], [8.282, 9.76, 17.349], [0.309, 4.814, 12.918]]}, "structure_after_r2SCAN": {"cell_angstrom": [10.5, 10.5, 30.0], "elements": "O Si O Si O O O O O O Si O Si O O O O Si O Si O O O Si O O Si O O O O Si Si Si O O Si O Si O O O O O O O Si Si Si O Si O Si Si O Si O O O O Si O Si Si O O O O O O Si O O Hf O O O O O O O Hf O O Hf O O Hf Hf Hf Hf O O O O O Hf O O O O O Hf O Hf Hf Hf O Hf O Hf Hf O O O Hf O Hf Hf O O O O Hf O O O O O O Hf O O Hf O O Hf O O Hf Hf O O O Ta Ta O Gd O O Ta O O O O O O O O Ta O O O O O Ta Ta O Gd O", "tags": "10001100010110110101101110011001111100011100111000100111100001000000010011211212221112221112221121211221212112211211211221221222211222112112221111111111111111111111111111", "positions_angstrom": [[1.276, 0.915, 10.74], [8.499, 0.38, 6.61], [6.005, 5.307, 8.203], [9.253, 5.872, 7.145], [6.422, 6.819, 14.272], [6.891, 3.818, 10.194], [2.183, 1.842, 8.391], [8.112, 10.235, 8.054], [0.698, 2.908, 6.471], [7.003, 0.422, 10.289], [9.8, 2.844, 7.318], [0.169, 7.103, 10.493], [1.049, 1.995, 9.526], [5.594, 0.103, 7.584], [2.858, 4.286, 12.145], [0.803, 4.924, 17.599], [1.512, 9.627, 8.06], [7.079, 9.284, 10.754], [10.091, 1.973, 8.654], [9.128, 7.179, 10.017], [4.266, 3.915, 9.847], [7.318, 10.379, 5.598], [9.397, 2.744, 14.332], [5.487, 5.594, 13.608], [6.432, 9.034, 12.187], [7.854, 5.862, 6.313], [1.434, 7.113, 6.296], [7.465, 3.757, 16.493], [2.555, 8.328, 10.05], [1.994, 0.681, 6.031], [9.397, 4.352, 7.684], [1.768, 7.052, 10.694], [1.13, 8.839, 16.722], [2.823, 4.282, 10.511], [9.089, 5.283, 14.754], [2.964, 0.19, 13.0], [5.011, 2.874, 6.396], [5.503, 6.865, 6.095], [4.252, 7.87, 6.103], [8.221, 6.048, 10.727], [0.629, 9.628, 12.542], [8.553, 8.601, 10.565], [9.069, 6.907, 8.409], [4.816, 9.271, 5.387], [2.099, 7.004, 12.261], [1.501, 7.366, 17.28], [7.346, 4.866, 11.362], [2.5, 8.381, 8.452], [2.096, 2.129, 6.787], [8.59, 2.023, 6.588], [1.496, 0.498, 12.301], [5.71, 4.23, 5.814], [5.738, 3.947, 9.079], [9.42, 4.201, 13.58], [8.263, 4.111, 12.451], [0.085, 1.689, 14.638], [1.479, 3.426, 10.144], [1.685, 7.072, 7.916], [0.053, 6.23, 6.178], [9.991, 10.393, 6.304], [1.025, 9.971, 6.53], [5.976, 5.441, 12.058], [6.66, 10.376, 8.766], [6.28, 5.552, 6.602], [3.852, 8.416, 7.57], [5.303, 1.534, 5.514], [3.381, 3.003, 6.361], [5.571, 2.79, 7.94], [1.128, 8.597, 5.701], [0.949, 1.682, 13.257], [5.718, 0.02, 5.961], [2.946, 6.941, 5.61], [7.586, 1.772, 19.848], [6.59, 8.824, 20.222], [6.432, 9.055, 22.752], [1.004, 2.246, 15.888], [8.601, 8.413, 19.148], [6.43, 3.808, 22.754], [8.744, 6.401, 16.975], [8.183, 3.482, 24.565], [8.182, 8.734, 24.566], [4.68, 4.922, 23.047], [2.389, 2.217, 18.296], [1.337, 9.983, 20.937], [9.541, 2.433, 20.632], [9.931, 9.056, 22.749], [1.189, 1.04, 24.512], [8.181, 10.171, 23.039], [1.357, 0.714, 19.204], [4.698, 0.658, 18.374], [7.233, 5.658, 15.967], [9.934, 1.082, 22.558], [4.683, 1.04, 24.512], [2.929, 3.809, 22.754], [3.199, 4.588, 18.545], [0.612, 9.918, 17.793], [4.683, 10.17, 23.04], [4.739, 9.436, 20.946], [1.18, 3.48, 24.572], [5.7, 5.998, 17.14], [0.963, 7.676, 20.099], [6.432, 6.332, 22.563], [2.931, 7.586, 24.144], [4.538, 1.967, 19.995], [2.931, 2.333, 24.139], [2.904, 3.371, 20.225], [9.932, 2.336, 24.14], [3.463, 7.025, 19.465], [2.934, 8.654, 20.518], [1.177, 8.733, 24.566], [1.181, 4.921, 23.047], [9.902, 9.077, 20.425], [6.48, 4.073, 19.058], [2.934, 1.086, 22.552], [8.135, 9.773, 21.105], [1.688, 6.091, 19.087], [4.677, 3.48, 24.568], [5.151, 5.652, 18.962], [10.486, 6.176, 16.104], [9.935, 3.805, 22.753], [8.174, 1.043, 24.51], [1.567, 4.881, 20.687], [1.188, 6.293, 24.516], [1.18, 10.172, 23.039], [9.896, 0.495, 19.694], [2.936, 6.336, 22.56], [2.93, 9.06, 22.757], [9.931, 6.332, 22.562], [8.183, 6.292, 24.518], [1.159, 2.272, 20.555], [6.285, 3.038, 20.738], [6.43, 1.083, 22.554], [4.683, 8.73, 24.566], [6.432, 7.584, 24.144], [3.018, 10.01, 19.011], [8.167, 3.826, 21.163], [9.932, 7.588, 24.142], [4.638, 4.45, 20.896], [6.206, 6.994, 19.859], [6.43, 2.335, 24.137], [8.183, 4.922, 23.045], [4.682, 6.289, 24.522], [4.052, 0.488, 16.383], [5.932, 1.952, 17.578], [3.736, 10.134, 14.699], [2.052, 5.497, 13.418], [1.653, 4.911, 15.296], [5.713, 2.411, 15.483], [8.527, 8.559, 13.662], [10.14, 8.421, 16.06], [6.448, 8.847, 14.133], [6.245, 8.874, 9.402], [10.057, 0.165, 14.854], [7.118, 9.03, 15.821], [5.596, 0.251, 14.261], [0.63, 7.079, 14.277], [8.43, 1.26, 17.021], [2.013, 9.388, 15.468], [4.518, 8.484, 14.509], [7.844, 2.682, 18.026], [6.076, 4.375, 14.486], [3.741, 3.303, 15.967], [2.462, 5.767, 10.016], [3.926, 5.829, 13.898], [9.52, 3.174, 18.814], [2.127, 3.56, 16.756], [10.272, 8.842, 14.042], [6.171, 9.864, 18.595], [8.531, 9.638, 17.331], [0.356, 4.615, 12.959]]}, "run_times": ["melt and quench of 2 cells with the learned potential PET-MAD, 64 runs (170 atoms): 2,797 to 6,468 s each on 4 vCPUs (AMD EPYC, Intel Xeon).", "r²SCAN relaxation in VASP, 127 runs (170 atoms): 1,144 to 11,300 s each on 16 vCPUs (AMD EPYC, Intel Xeon).", "HSE06 single point in VASP, 4 runs (170 atoms): 1,618 to 2,633 s each on 16 vCPUs (AMD EPYC)."]}